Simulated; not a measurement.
{"formula": "TiFe4Rh", "space_group": "F-43m", "property": "magnetic ground state among collinear orders", "method": {"name": "r²SCAN", "program": "dft", "known_error": "On metals of V to Ni other than oxides and halides in our tests, it told rightly whether a magnet has a net moment or is an antiferromagnet in 82 of 96, made strong magnets' net moments 14% too large on average, and gave moments to 13 of 22 that have no magnetic order. Its competing phases and elements may have used any of our builds. Put on one zero, their energies agreed within 0.13 meV per atom in nine of ten, but about one magnetic run in fifty ended in another state."}, "notes": ["The moments are spins alone, and a site's is that within a sphere whose radius is about 0.4 of its atom's shortest bond.", "Moments that are too large can reverse the polarisation's sign, as they do in iron.", "r²SCAN puts the magnetic metals Cr, Fe and Co too low in energy beside many of their compounds, so one that has been made can seem unstable, most of all where that element is among its competing phases.", "In our tests r²SCAN made most magnetic metals' net moments too large, a few by over half. A weak moment can be several times too large, and even a large one may not be real."], "caution": "Some of these results are doubtful; see the notes after them.", "values": {"magnetic_order": "ferrimagnetic", "kind_of_order_is_decided_in_this_method": true, "net_moment_μB_per_formula_unit": 10.23, "magnetisation_T": 1.53, "site_moments_μB": {"Ti": -0.91, "Fe": 2.73, "Rh": 0.95}, "spin_polarisation_at_fermi_level_percent": -67, "list_of_orders": [{"order": "parallel spins on Fe with Ti opposed", "energy_meV_per_magnetic_atom": 0}, {"order": "spins opposed in 1/4 of the Fe–Fe pairs at 2.40 Å and half at 4.15 Å", "energy_meV_per_magnetic_atom": 151}, {"order": "spins opposed in 1/3 of the Fe–Fe pairs at 2.40 Å and 2/3 at 4.15 Å", "energy_meV_per_magnetic_atom": 187}, {"order": "spins opposed in 2/3 of the Fe–Fe pairs at 2.40 Å and 1/3 at 4.15 Å", "energy_meV_per_magnetic_atom": 384}]}, "structure": {"cell": {"a": 6.777}, "sites": [["Ti", "4a", 0, 0, 0], ["Fe", "16e", 0.6248, 0.6248, 0.6248], ["Rh", "4c", 0.25, 0.25, 0.25]], "relaxed_in": "r²SCAN", "starting_structure": "a calculated one from the Alexandria database"}, "ground_state": {"method": "r²SCAN", "program": "dft", "energy_above_hull_meV_per_atom": 113}, "notes_on_the_results": {"notes": ["By their coarse meshes of k-points, the list's energies can be several meV off.", "The polarisation is averaged over about 0.1 eV, and is negative since it favours the minority spin.", "This is the lowest state found from nine collinear starts. The list's distances and energies, per Fe, are from rougher runs with fewer k-points, on the structure relaxed from parallel spins. With the two compared states relaxed and with the full k-points, the best other state whose large spins aren't parallel lies 143 meV per Fe higher. The list leaves out further states, from +248 up.", "The ground state leaves out spin–orbit coupling, which is strong on Rh, and can change or remove the moments, and with them the order and any gap."]}}